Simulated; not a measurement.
{"formula": "NiRu3Ga4", "space_group": "Pmmm", "property": "Mössbauer parameters", "of": {"nucleus": "99Ru"}, "method": {"name": "r²SCAN", "program": "dft", "known_error": "In our tests its isomer shifts missed 11 measured ones by 0.06 mm/s on average, of a range of 1.9."}, "notes": ["The parameters are for atoms at rest. Velocities are for the γ ray of 89.4 keV. The coupling is eQVzz, for the excited level's tabulated quadrupole moment Q of +231 mb (Stone, IAEA, INDC(NDS)-0833, 2021). A site's number counts its element's sites in the structure's order.", "The isomer shift is against Ru metal, from the density at the nucleus by a straight line that is fitted to the measured shifts of 11 sites. Four of those are complex ions, which we calculated in salts of our own choice. We haven't compared this nucleus's calculated couplings with measured ones.", "Where the asymmetry is near 1, the signs and Vzz's axis say little."], "values": {"sites": {"Ru1": {"isomer_shift_mm_per_s": -0.61, "quadrupole_coupling_mm_per_s": 0.05, "Vzz_1e21_V_per_m2": 0.62, "asymmetry": 0.3, "Vzz_axis": "along b"}, "Ru2": {"isomer_shift_mm_per_s": -0.6, "quadrupole_coupling_mm_per_s": 0.03, "Vzz_1e21_V_per_m2": 0.43, "asymmetry": 0.97, "Vzz_axis": "along c"}}, "mean_isomer_shift_mm_per_s": -0.6}, "structure": {"cell": {"a": 3.043, "b": 4.147, "c": 8.336}, "sites": [["Ni", "1a", 0, 0, 0], ["Ru", "1c", 0, 0, 0.5], ["Ru", "2r", 0, 0.5, 0.238], ["Ga", "1f", 0.5, 0.5, 0], ["Ga", "1h", 0.5, 0.5, 0.5], ["Ga", "2s", 0.5, 0, 0.2491]], "relaxed_in": "r²SCAN", "starting_structure": "a calculated one from the Alexandria database"}, "ground_state": {"method": "r²SCAN", "program": "dft", "energy_above_hull_meV_per_atom": 3, "magnetic_order": "none"}, "notes_on_the_results": {"notes": ["By Löwdin's projections, Ru1's d orbitals hold 7.57 electrons, and dxy + dx²−y² − (dxz + dyz)/2 − dz² is 0.00, with z along the axis of Vzz; Ru2's d orbitals hold 7.58 electrons, and dxy + dx²−y² − (dxz + dyz)/2 − dz² is −0.01, with z along the axis of Vzz. These counts move charge from anions to cations, so they compare only between sites with like neighbours, and to about 0.03 electron. A positive imbalance makes Vzz more positive, but uneven p orbitals, which aren't counted, often outweigh it."]}, "run_times": {"this_property": ["r²SCAN single point with electric field gradients, 2 runs (8 atoms): 15 s (1,836 k-points) and 26 s (3,724 k-points) on 16 vCPUs (AMD EPYC).", "r²SCAN single point (8 atoms, 800 k-points): 33 s on 4 vCPUs (AMD EPYC).", "Together these used 13 vCPU-minutes."]}}